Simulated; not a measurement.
{"pair": "Br–Os", "atomic_numbers": [35, 76], "series": ["Short-range repulsion between Br and another atom", "Short-range repulsion between Os and another atom"], "about": "The energy of two neutral atoms as they're pushed together, over that of the separate atoms in the same method. It sets how an ion scatters and slows in plasma etching, sputtering and implantation. Each value is that of the lowest electronic state found with the nuclei at rest. A real collision can be too fast to stay in that state, and can eject electrons, and in a solid the neighbours change the last few eV.", "method": "All-electron calculations in PySCF, spin-unrestricted, with scalar relativity (spin-free X2C), Gaussian nuclei, density fitting and no spin–orbit coupling. The basis is Dyall's uncontracted all-electron triple-zeta one, to which we added even-tempered diffuse functions, and d and f functions in its gaps. It has no counterpoise correction. Of the functionals, r²SCAN is the main one, and only ωB97M-V has a term for dispersion.", "search": "At each distance r²SCAN searched the spins and the numbers of filled σ, π, δ and φ orbitals, in the like double-zeta basis, with real orbitals and the symmetry C2v. It moved one electron at a time, tried the neighbouring distances' configurations and orbitals, and tried opposite spins on the two atoms. The other methods ranked up to twelve of its configurations within 2 eV of its lowest, in that basis. Its own lowest few and each of theirs were then run in the triple-zeta basis, where each method gives its lowest. They all start from r²SCAN's orbitals, so they can miss a state that it puts higher or lacks, as where Hartree–Fock would part the two spins further, or slide into another of the same symmetry. No solution's stability was tested, so one may be a saddle point, and too high. For each free atom, up to eight within 2 eV were run in every method. A d-block atom was also run from every high-spin filling of its s and d orbitals, and of their hybrids. Under about 100 eV, Hartree–Fock then made a like search of its own for the pair, and gives the lower of its two results. MP2 and CCSD(T) weren't run on that search's states.", "correlated_methods": "CCSD(T) is unrestricted MP2 in the triple-zeta basis, plus the difference between CCSD(T) and MP2 in the double-zeta one, without its highest empty orbitals. For the pair it's the lowest over the configurations that are lowest in r²SCAN, ωB97M-V or MP2. A run with an amplitude over 0.6 has broken down, and isn't counted, for the pair or for an atom. CCSD(T) also needs the same Hartree–Fock determinant in both bases. So under 100 eV it isn't given where a jump in the difference between their MP2 correlation energies suggests otherwise, as at about 0.2% of points. MP2 and CCSD(T) correlate the outer 15 of the 111 electrons, and are given only at distances where a gap still lies between those and the rest. In MP2 tests of four heavy pairs that freeze shallow shells, that raised the repulsion by up to 4% at 20 to 110 eV, and by up to 16% at a few eV.", "formulas": "ZBL, Kr–C and Molière aren't calculations of this pair. They're the general screened Coulomb formulas that simulators of sputtering and implantation use, with the last two on Firsov's screening length, as in SDTrimSP's manual (Mutzke et al., report IPP 2019-02).", "numerical_checks": "A sample of 89 pairs was searched again, about twice as widely. Atoms with open d shells are the hardest to search, and there is one such atom in 39 of those pairs, and two in 14. Of the sample's 1845 distances, the second search was over 0.05 eV lower at 5 (at worst by 0.08 eV, for Mg–La at 2.2 Å, or 4% of its energy of 2.11 eV), and the first at 4 (at worst by 0.12 eV, for Br–Zr at 2 Å, or 7.1% of its energy of -1.67 eV). At 24 test geometries of 12 pairs, a much finer grid, exact integrals on the same density, and dropping fewer nearly dependent functions each moved r²SCAN's repulsion by at most 0.004 eV, and at most 0.7%.", "lab_check": "This sort of pair hasn't been checked against measurements, which we have only for pairs of noble gases. Pairs of noble gases missed our check against 26 curves of 14 pairs, which were fitted to the scattering of fast beams between 1954 and 1974, and mostly come from one review (Leonas, Sov. Phys. Usp. 15, 266 (1973)). At the middles of those curves, from 0.4 to 78 eV, r²SCAN's closest approach is off by a mean 5.4% (the mark was 5%, the signed mean is +3.7% and the worst 13%), CCSD(T)'s by 5.4% and the ZBL formula's by 9.7%. In its changes between pairs, of a mean 0.61 Å, r²SCAN is off by 21% (the mark was a third), with the right sign in 219 of the 222 over 0.1 Å.", "doubts": ["All the methods lack spin–orbit coupling, which is strong in Os. In rough tests of six pairs with W, Pt, Pb or Bi (smeared r²SCAN without spin, in the double-zeta basis), it raised the repulsion by 8 to 48% at 2 to 5 eV, and moved it by up to 5% near 35 eV, and by at most 0.6% over 200 eV. So the last few eV are probably too low, and the free atom's spin needn't be the real one's."], "free_atoms_in_r²SCAN": {"Br": {"spin": 1, "highest_filled_level_eV": -7.75}, "Os": {"spin": 4, "highest_filled_level_eV": -5.02}}, "energies_eV": [{"distance_Å": 0.35, "r²SCAN": 9071.4, "LDA": 9050.9, "PBE0": 9065.6, "ωB97M-V": 9070.6, "Hartree–Fock": 9075.4, "ZBL": 10005.9, "Kr–C": 9049.8, "Molière": 10302.8}, {"distance_Å": 0.4, "r²SCAN": 6218.6, "LDA": 6201.7, "PBE0": 6214.7, "ωB97M-V": 6218.7, "Hartree–Fock": 6224.5, "ZBL": 6889.6, "Kr–C": 6175.7, "Molière": 7354.4}, {"distance_Å": 0.45, "r²SCAN": 4388.7, "LDA": 4374.6, "PBE0": 4385.9, "ωB97M-V": 4389.2, "Hartree–Fock": 4395.1, "ZBL": 4878.2, "Kr–C": 4328.5, "Molière": 5360.9}, {"distance_Å": 0.5, "r²SCAN": 3134.5, "LDA": 3122.3, "PBE0": 3132.4, "ωB97M-V": 3135.2, "Hartree–Fock": 3141.1, "MP2": 3137.0, "CCSD(T)": 3138.0, "ZBL": 3533.0, "Kr–C": 3101.6, "Molière": 3968.3}, {"distance_Å": 0.6, "r²SCAN": 1639.4, "LDA": 1631.1, "PBE0": 1638.3, "ωB97M-V": 1640.0, "Hartree–Fock": 1642.9, "MP2": 1638.6, "CCSD(T)": 1639.7, "ZBL": 1953.2, "Kr–C": 1678.6, "Molière": 2246.8}, {"distance_Å": 0.7, "r²SCAN": 922.0, "LDA": 915.6, "PBE0": 921.5, "ωB97M-V": 922.7, "Hartree–Fock": 925.6, "MP2": 921.4, "CCSD(T)": 922.5, "ZBL": 1138.3, "Kr–C": 958.1, "Molière": 1311.5}, {"distance_Å": 0.8, "r²SCAN": 550.9, "LDA": 545.5, "PBE0": 550.7, "ωB97M-V": 551.6, "Hartree–Fock": 555.4, "MP2": 551.2, "CCSD(T)": 552.3, "ZBL": 689.9, "Kr–C": 568.1, "Molière": 782.1}, {"distance_Å": 0.9, "r²SCAN": 339.9, "LDA": 335.3, "PBE0": 339.9, "ωB97M-V": 340.7, "Hartree–Fock": 345.1, "MP2": 340.7, "CCSD(T)": 341.9, "ZBL": 431.4, "Kr–C": 346.3, "Molière": 473.9}, {"distance_Å": 1.0, "r²SCAN": 212.4, "LDA": 208.4, "PBE0": 212.6, "ωB97M-V": 213.6, "Hartree–Fock": 218.1, "MP2": 213.2, "CCSD(T)": 214.6, "ZBL": 276.9, "Kr–C": 215.5, "Molière": 290.7}, {"distance_Å": 1.1, "r²SCAN": 133.4, "LDA": 129.7, "PBE0": 133.6, "ωB97M-V": 134.5, "Hartree–Fock": 138.9, "MP2": 133.9, "CCSD(T)": 135.2, "ZBL": 181.8, "Kr–C": 136.1, "Molière": 180.2}, {"distance_Å": 1.2, "r²SCAN": 83.35, "LDA": 80.11, "PBE0": 83.54, "ωB97M-V": 84.37, "Hartree–Fock": 89.07, "MP2": 83.5, "CCSD(T)": 84.81, "ZBL": 121.9, "Kr–C": 86.96, "Molière": 112.6}, {"distance_Å": 1.3, "r²SCAN": 51.95, "LDA": 49.05, "PBE0": 52.12, "ωB97M-V": 52.87, "Hartree–Fock": 57.31, "MP2": 51.89, "CCSD(T)": 53.14, "ZBL": 83.2, "Kr–C": 56.08, "Molière": 70.86}, {"distance_Å": 1.4, "r²SCAN": 31.97, "LDA": 29.34, "PBE0": 32.13, "ωB97M-V": 32.8, "Hartree–Fock": 36.84, "MP2": 31.81, "CCSD(T)": 32.96, "ZBL": 57.78, "Kr–C": 36.42, "Molière": 44.86}, {"distance_Å": 1.5, "r²SCAN": 19.12, "LDA": 16.75, "PBE0": 19.31, "ωB97M-V": 19.91, "Hartree–Fock": 23.21, "MP2": 18.99, "CCSD(T)": 20.0, "ZBL": 40.74, "Kr–C": 23.8, "Molière": 28.54}, {"distance_Å": 1.6, "r²SCAN": 10.44, "LDA": 8.712, "PBE0": 10.69, "ωB97M-V": 11.27, "Hartree–Fock": 14.26, "MP2": 10.71, "CCSD(T)": 11.42, "ZBL": 29.13, "Kr–C": 15.63, "Molière": 18.24}, {"distance_Å": 1.8, "r²SCAN": 1.274, "LDA": -0.08, "PBE0": 1.543, "ωB97M-V": 2.008, "Hartree–Fock": 4.543, "MP2": 1.628, "CCSD(T)": 2.1, "ZBL": 15.43, "Kr–C": 6.824, "Molière": 7.537}, {"distance_Å": 2.0, "r²SCAN": -2.204, "LDA": -3.269, "PBE0": -1.94, "ωB97M-V": -1.577, "Hartree–Fock": 0.473, "MP2": -1.803, "CCSD(T)": -1.509, "ZBL": 8.502, "Kr–C": 3.018, "Molière": 3.153}, {"distance_Å": 2.2, "r²SCAN": -3.185, "LDA": -4.024, "PBE0": -2.933, "ωB97M-V": -2.648, "Hartree–Fock": -1.55, "MP2": -2.776, "CCSD(T)": -2.594, "ZBL": 4.824, "Kr–C": 1.349, "Molière": 1.332}], "closest_approach": {"about": "The turning point of a head-on collision with that energy in the centre-of-mass frame, by interpolating each method's energies.", "values": [{"energy_eV": 1, "distance_Å": {"r²SCAN": 1.811, "LDA": 1.761, "PBE0": 1.821, "ωB97M-V": 1.839, "Hartree–Fock": 1.965, "MP2": 1.825, "CCSD(T)": 1.843, "ZBL": 2.795, "Kr–C": 2.275, "Molière": 2.267}, "formulas'_errors_in_%_of_r²SCAN's_distance": {"ZBL": 54.4, "Kr–C": 25.6, "Molière": 25.2}, "of_the_methods_but_Hartree–Fock": {"spread_in_%_of_r²SCAN's_distance": 4.5, "against_ZBL": "all stop the atoms closer together"}}, {"energy_eV": 3, "distance_Å": {"r²SCAN": 1.744, "LDA": 1.706, "PBE0": 1.752, "ωB97M-V": 1.767, "Hartree–Fock": 1.859, "MP2": 1.754, "CCSD(T)": 1.77, "ZBL": 2.374, "Kr–C": 2.002, "Molière": 2.011}, "formulas'_errors_in_%_of_r²SCAN's_distance": {"ZBL": 36.1, "Kr–C": 14.8, "Molière": 15.3}, "of_the_methods_but_Hartree–Fock": {"spread_in_%_of_r²SCAN's_distance": 3.6, "against_ZBL": "all stop the atoms closer together"}}, {"energy_eV": 10, "distance_Å": {"r²SCAN": 1.606, "LDA": 1.581, "PBE0": 1.61, "ωB97M-V": 1.619, "Hartree–Fock": 1.668, "MP2": 1.611, "CCSD(T)": 1.621, "ZBL": 1.944, "Kr–C": 1.707, "Molière": 1.736}, "formulas'_errors_in_%_of_r²SCAN's_distance": {"ZBL": 21.0, "Kr–C": 6.3, "Molière": 8.0}, "of_the_methods_but_Hartree–Fock": {"spread_in_%_of_r²SCAN's_distance": 2.5, "against_ZBL": "all stop the atoms closer together"}}, {"energy_eV": 30, "distance_Å": {"r²SCAN": 1.413, "LDA": 1.396, "PBE0": 1.414, "ωB97M-V": 1.418, "Hartree–Fock": 1.445, "MP2": 1.412, "CCSD(T)": 1.419, "ZBL": 1.591, "Kr–C": 1.445, "Molière": 1.489}, "formulas'_errors_in_%_of_r²SCAN's_distance": {"ZBL": 12.6, "Kr–C": 2.3, "Molière": 5.4}, "of_the_methods_but_Hartree–Fock": {"spread_in_%_of_r²SCAN's_distance": 1.7, "against_ZBL": "all stop the atoms closer together"}}, {"energy_eV": 100, "distance_Å": {"r²SCAN": 1.161, "LDA": 1.154, "PBE0": 1.162, "ωB97M-V": 1.164, "Hartree–Fock": 1.174, "MP2": 1.162, "CCSD(T)": 1.165, "ZBL": 1.251, "Kr–C": 1.169, "Molière": 1.226}, "formulas'_errors_in_%_of_r²SCAN's_distance": {"ZBL": 7.7, "Kr–C": 0.6, "Molière": 5.5}, "of_the_methods_but_Hartree–Fock": {"spread_in_%_of_r²SCAN's_distance": 0.9, "against_ZBL": "all stop the atoms closer together"}}, {"energy_eV": 300, "distance_Å": {"r²SCAN": 0.926, "LDA": 0.923, "PBE0": 0.926, "ωB97M-V": 0.927, "Hartree–Fock": 0.93, "MP2": 0.927, "CCSD(T)": 0.928, "ZBL": 0.982, "Kr–C": 0.93, "Molière": 0.994}, "formulas'_errors_in_%_of_r²SCAN's_distance": {"ZBL": 6.0, "Kr–C": 0.4, "Molière": 7.2}, "of_the_methods_but_Hartree–Fock": {"spread_in_%_of_r²SCAN's_distance": 0.5, "against_ZBL": "all stop the atoms closer together"}}, {"energy_eV": 1000, "distance_Å": {"r²SCAN": 0.685, "LDA": 0.684, "PBE0": 0.685, "ωB97M-V": 0.685, "Hartree–Fock": 0.686, "MP2": 0.685, "CCSD(T)": 0.685, "ZBL": 0.725, "Kr–C": 0.692, "Molière": 0.752}, "formulas'_errors_in_%_of_r²SCAN's_distance": {"ZBL": 5.8, "Kr–C": 1.0, "Molière": 9.8}, "of_the_methods_but_Hartree–Fock": {"spread_in_%_of_r²SCAN's_distance": 0.2, "against_ZBL": "all stop the atoms closer together"}}, {"energy_eV": 3000, "distance_Å": {"r²SCAN": 0.507, "LDA": 0.506, "PBE0": 0.506, "ωB97M-V": 0.507, "Hartree–Fock": 0.507, "MP2": 0.506, "CCSD(T)": 0.507, "ZBL": 0.527, "Kr–C": 0.505, "Molière": 0.548}, "formulas'_errors_in_%_of_r²SCAN's_distance": {"ZBL": 3.9, "Kr–C": -0.3, "Molière": 8.3}, "of_the_methods_but_Hartree–Fock": {"spread_in_%_of_r²SCAN's_distance": 0.1, "against_ZBL": "all stop the atoms closer together"}}]}, "momentum_transfer_cross_section": {"about": "The classical scattering integral of 1 − cos θ over the impact area, at that energy in the centre-of-mass frame, by our own quadrature. A calculated curve counts only where it's positive, so the pair's attraction is left out. The nuclear stopping is the energy that the moving atom loses to one at rest, integrated over the impact area, and so is that area times half its loss in a head-on collision. It's for the elements' mean masses, and leaves out electronic stopping.", "values": [{"energy_eV": 100, "area_Å²": {"r²SCAN": 4.84, "LDA": 4.76, "PBE0": 4.84, "ωB97M-V": 4.86, "Hartree–Fock": 4.96, "MP2": 4.83, "CCSD(T)": 4.86, "ZBL": 5.67, "Kr–C": 4.88, "Molière": 5.29}, "formulas'_errors_in_%_of_r²SCAN's_area": {"ZBL": 17.2, "Kr–C": 0.8, "Molière": 9.4}, "nuclear_stopping": {"Br on Os": {"energy_in_the_laboratory_eV": 142, "eV_Å²": {"r²SCAN": 286.0, "ZBL": 335.0}}, "Os on Br": {"energy_in_the_laboratory_eV": 338, "eV_Å²": {"r²SCAN": 681.0, "ZBL": 798.0}}}}, {"energy_eV": 300, "area_Å²": {"r²SCAN": 3.17, "LDA": 3.15, "PBE0": 3.17, "ωB97M-V": 3.18, "Hartree–Fock": 3.21, "MP2": 3.18, "CCSD(T)": 3.18, "ZBL": 3.56, "Kr–C": 3.17, "Molière": 3.57}, "formulas'_errors_in_%_of_r²SCAN's_area": {"ZBL": 12.1, "Kr–C": 0.0, "Molière": 12.5}, "nuclear_stopping": {"Br on Os": {"energy_in_the_laboratory_eV": 426, "eV_Å²": {"r²SCAN": 563.0, "ZBL": 631.0}}, "Os on Br": {"energy_in_the_laboratory_eV": 1014, "eV_Å²": {"r²SCAN": 1340.0, "ZBL": 1500.0}}}}, {"energy_eV": 1000, "area_Å²": {"r²SCAN": 1.8, "LDA": 1.79, "PBE0": 1.8, "ωB97M-V": 1.8, "Hartree–Fock": 1.8, "MP2": 1.8, "CCSD(T)": 1.8, "ZBL": 2.0, "Kr–C": 1.82, "Molière": 2.13}, "formulas'_errors_in_%_of_r²SCAN's_area": {"ZBL": 11.4, "Kr–C": 1.3, "Molière": 18.4}, "nuclear_stopping": {"Br on Os": {"energy_in_the_laboratory_eV": 1420, "eV_Å²": {"r²SCAN": 1060.0, "ZBL": 1180.0}}, "Os on Br": {"energy_in_the_laboratory_eV": 3381, "eV_Å²": {"r²SCAN": 2530.0, "ZBL": 2820.0}}}}, {"energy_eV": 3000, "area_Å²": {"r²SCAN": 0.998, "LDA": 0.995, "PBE0": 0.997, "ωB97M-V": 0.998, "Hartree–Fock": 0.998, "MP2": 0.997, "CCSD(T)": 0.997, "ZBL": 1.1, "Kr–C": 1.01, "Molière": 1.19}, "formulas'_errors_in_%_of_r²SCAN's_area": {"ZBL": 9.9, "Kr–C": 0.9, "Molière": 19.7}, "nuclear_stopping": {"Br on Os": {"energy_in_the_laboratory_eV": 4260, "eV_Å²": {"r²SCAN": 1770.0, "ZBL": 1950.0}}, "Os on Br": {"energy_in_the_laboratory_eV": 10142, "eV_Å²": {"r²SCAN": 4220.0, "ZBL": 4630.0}}}}]}, "electronic_states": {"about": "In r²SCAN. The screening is the energy as a share of the bare nuclei's repulsion. The spin is the excess of electrons with one spin over those with the other, or 2S. Where S² is well over S(S + 1), the determinant mixes several spin states, and its spin needn't be the true ground state's. Other methods' spins are given where their lowest configuration's differs. A dipole is positive if the second atom's end is. The next configuration's energy is over the lowest's, and is given only where one that was run lies within 1 eV. It has to differ in its numbers of σ, π, δ or φ electrons, or of doubly filled orbitals.", "values": [{"distance_Å": 0.35, "screening": 0.0829, "electrons": "40 σ, 47 π, 20 δ, 4 φ", "spin": 1, "S²": 0.77, "highest_filled_level_eV": -3.45, "dipole_D": -2.33, "starts_tried": 13}, {"distance_Å": 0.4, "screening": 0.0649, "electrons": "40 σ, 47 π, 20 δ, 4 φ", "spin": 1, "S²": 0.77, "highest_filled_level_eV": -3.99, "dipole_D": -0.93, "next_configuration_eV": 0.84, "starts_tried": 11}, {"distance_Å": 0.45, "screening": 0.0516, "electrons": "40 σ, 47 π, 20 δ, 4 φ", "spin": 1, "S²": 0.77, "highest_filled_level_eV": -4.8, "dipole_D": -1.32, "starts_tried": 12}, {"distance_Å": 0.5, "screening": 0.0409, "electrons": "40 σ, 47 π, 20 δ, 4 φ", "spin": 1, "S²": 0.77, "highest_filled_level_eV": -4.64, "dipole_D": -3.73, "starts_tried": 10}, {"distance_Å": 0.6, "screening": 0.0257, "electrons": "40 σ, 47 π, 20 δ, 4 φ", "spin": 1, "S²": 0.76, "highest_filled_level_eV": -4.51, "dipole_D": -3.06, "starts_tried": 10}, {"distance_Å": 0.7, "screening": 0.0168, "electrons": "40 σ, 47 π, 20 δ, 4 φ", "spin": 1, "S²": 0.76, "highest_filled_level_eV": -4.59, "dipole_D": -2.51, "starts_tried": 9}, {"distance_Å": 0.8, "screening": 0.0115, "electrons": "40 σ, 47 π, 20 δ, 4 φ", "spin": 1, "S²": 0.75, "highest_filled_level_eV": -4.73, "dipole_D": -1.95, "starts_tried": 9}, {"distance_Å": 0.9, "screening": 0.00799, "electrons": "40 σ, 47 π, 20 δ, 4 φ", "spin": 1, "S²": 0.75, "highest_filled_level_eV": -4.74, "dipole_D": -1.09, "starts_tried": 11}, {"distance_Å": 1.0, "screening": 0.00554, "electrons": "41 σ, 46 π, 20 δ, 4 φ", "spin": 3, "S²": 3.76, "highest_filled_level_eV": -5.13, "dipole_D": -1.78, "next_configuration_eV": 0.96, "starts_tried": 13}, {"distance_Å": 1.1, "screening": 0.00383, "electrons": "42 σ, 45 π, 20 δ, 4 φ", "spin": 1, "S²": 0.76, "highest_filled_level_eV": -4.46, "dipole_D": -1.51, "spin_in_other_methods": {"Hartree–Fock": 3}, "next_configuration_eV": 0.14, "starts_tried": 15}, {"distance_Å": 1.2, "screening": 0.00261, "electrons": "42 σ, 45 π, 20 δ, 4 φ", "spin": 1, "S²": 0.76, "highest_filled_level_eV": -4.26, "dipole_D": -0.92, "starts_tried": 14}, {"distance_Å": 1.3, "screening": 0.00176, "electrons": "42 σ, 45 π, 20 δ, 4 φ", "spin": 1, "S²": 0.76, "highest_filled_level_eV": -4.21, "dipole_D": -0.55, "starts_tried": 14}, {"distance_Å": 1.4, "screening": 0.00117, "electrons": "42 σ, 45 π, 20 δ, 4 φ", "spin": 1, "S²": 0.76, "highest_filled_level_eV": -4.28, "dipole_D": -0.38, "spin_in_other_methods": {"Hartree–Fock": 3}, "next_configuration_eV": 0.54, "starts_tried": 14}, {"distance_Å": 1.5, "screening": 0.000749, "electrons": "42 σ, 46 π, 19 δ, 4 φ", "spin": 3, "S²": 3.77, "highest_filled_level_eV": -4.92, "dipole_D": 0.29, "spin_in_other_methods": {"LDA": 1, "PBE0": 1, "ωB97M-V": 1, "MP2": 1, "CCSD(T)": 1}, "next_configuration_eV": 0.03, "starts_tried": 18}, {"distance_Å": 1.6, "screening": 0.000436, "electrons": "42 σ, 46 π, 19 δ, 4 φ", "spin": 3, "S²": 3.78, "highest_filled_level_eV": -5.05, "dipole_D": 0.35, "next_configuration_eV": 0.5, "starts_tried": 23}, {"distance_Å": 1.8, "screening": 5.99e-05, "electrons": "42 σ, 46 π, 19 δ, 4 φ", "spin": 3, "S²": 3.78, "highest_filled_level_eV": -4.96, "dipole_D": 0.54, "starts_tried": 16}, {"distance_Å": 2.0, "screening": -0.000115, "electrons": "42 σ, 46 π, 19 δ, 4 φ", "spin": 3, "S²": 3.79, "highest_filled_level_eV": -4.87, "dipole_D": 0.95, "spin_in_other_methods": {"Hartree–Fock": 5}, "next_configuration_eV": 0.59, "starts_tried": 17}, {"distance_Å": 2.2, "screening": -0.000183, "electrons": "42 σ, 46 π, 19 δ, 4 φ", "spin": 3, "S²": 3.8, "highest_filled_level_eV": -4.93, "dipole_D": 1.57, "spin_in_other_methods": {"Hartree–Fock": 5}, "next_configuration_eV": 0.3, "starts_tried": 24}]}, "convergence_with_the_basis": [{"distance_Å": 0.5, "r²SCAN_eV": {"double_zeta": 3160.9, "triple_zeta": 3134.5, "quadruple_zeta": 3130.4}, "triple_over_quadruple_in_%": 0.1}, {"distance_Å": 0.9, "r²SCAN_eV": {"double_zeta": 343.9, "triple_zeta": 339.9, "quadruple_zeta": 337.9}, "triple_over_quadruple_in_%": 0.6}, {"distance_Å": 1.4, "r²SCAN_eV": {"double_zeta": 32.57, "triple_zeta": 31.97, "quadruple_zeta": 31.74}, "triple_over_quadruple_in_%": 0.7}, {"distance_Å": 1.8, "r²SCAN_eV": {"double_zeta": 1.342, "triple_zeta": 1.274, "quadruple_zeta": 1.233}, "triple_over_quadruple_in_%": 3.4}], "against_VASP": {"about": "How close VASP's PAW files can come. These are other runs than those above: r²SCAN without spin and with Fermi smearing of 0.3 eV, for the pair and its atoms, so that both codes treat spin and occupations alike. The values are free energies. VASP had its PBE-made files, a cubic box of 11 Å and the stated cutoff. Its error is against PySCF with all electrons, and includes those of its frozen cores, its overlapping spheres, its cutoff and its box, and that of PySCF's basis. The box's reached 3.5% in tests with Cs, at 3 eV. VASP's error is given as a percentage only where the all-electron repulsion is over 3 eV. A null is a run that didn't converge or finish, as VASP's may not where its spheres overlap far.", "values": [{"distance_Å": 1.1, "all_electrons_eV": 131.6, "VASP_eV": {"Br and Os at 400 eV": 92.63, "Br and Os_pv at 400 eV": 101.3, "Br_GW and Os_sv_GW at 900 eV": 116.1}, "error_in_%": {"Br and Os at 400 eV": -29.6, "Br and Os_pv at 400 eV": -23.0, "Br_GW and Os_sv_GW at 900 eV": -11.8}}, {"distance_Å": 1.2, "all_electrons_eV": 81.6, "VASP_eV": {"Br and Os at 400 eV": 66.24, "Br and Os_pv at 400 eV": 69.39, "Br_GW and Os_sv_GW at 900 eV": 74.85}, "error_in_%": {"Br and Os at 400 eV": -18.8, "Br and Os_pv at 400 eV": -15.0, "Br_GW and Os_sv_GW at 900 eV": -8.3}}, {"distance_Å": 1.3, "all_electrons_eV": 50.2, "VASP_eV": {"Br and Os at 400 eV": 45.54, "Br and Os_pv at 400 eV": 46.29, "Br_GW and Os_sv_GW at 900 eV": 47.31}, "error_in_%": {"Br and Os at 400 eV": -9.3, "Br and Os_pv at 400 eV": -7.8, "Br_GW and Os_sv_GW at 900 eV": -5.8}}, {"distance_Å": 1.4, "all_electrons_eV": 30.21, "VASP_eV": {"Br and Os at 400 eV": 29.67, "Br and Os_pv at 400 eV": 29.62, "Br_GW and Os_sv_GW at 900 eV": 28.99}, "error_in_%": {"Br and Os at 400 eV": -1.8, "Br and Os_pv at 400 eV": -2.0, "Br_GW and Os_sv_GW at 900 eV": -4.0}}, {"distance_Å": 1.5, "all_electrons_eV": 17.36, "VASP_eV": {"Br and Os at 400 eV": 17.94, "Br and Os_pv at 400 eV": 17.75, "Br_GW and Os_sv_GW at 900 eV": 16.85}, "error_in_%": {"Br and Os at 400 eV": 3.3, "Br and Os_pv at 400 eV": 2.3, "Br_GW and Os_sv_GW at 900 eV": -2.9}}, {"distance_Å": 1.6, "all_electrons_eV": 9.052, "VASP_eV": {"Br and Os at 400 eV": 9.67, "Br and Os_pv at 400 eV": 9.541, "Br_GW and Os_sv_GW at 900 eV": 8.845}, "error_in_%": {"Br and Os at 400 eV": 6.8, "Br and Os_pv at 400 eV": 5.4, "Br_GW and Os_sv_GW at 900 eV": -2.3}}, {"distance_Å": 1.8, "all_electrons_eV": 0.339, "VASP_eV": {"Br and Os at 400 eV": 0.58, "Br and Os_pv at 400 eV": 0.542, "Br_GW and Os_sv_GW at 900 eV": 0.295}}, {"distance_Å": 2.0, "all_electrons_eV": -2.942, "VASP_eV": {"Br and Os at 400 eV": -2.864, "Br and Os_pv at 400 eV": -2.879, "Br_GW and Os_sv_GW at 900 eV": -2.966}}, {"distance_Å": 2.2, "all_electrons_eV": -3.834, "VASP_eV": {"Br and Os at 400 eV": -3.797, "Br and Os_pv at 400 eV": -3.803, "Br_GW and Os_sv_GW at 900 eV": -3.848}}, {"distance_Å": 2.4, "all_electrons_eV": -3.715, "VASP_eV": {"Br and Os at 400 eV": -3.686, "Br and Os_pv at 400 eV": -3.685, "Br_GW and Os_sv_GW at 900 eV": -3.718}}]}, "run_times": ["a free atom's levels in PySCF, in r²SCAN and then Hartree–Fock, to choose its frozen core, 2 runs (1 atoms): 5 to 20 s each on 16 vCPUs (AMD EPYC).", "all-electron runs of a free atom in PySCF: a search of its configurations in r²SCAN, and then LDA, PBE0, ωB97M-V, Hartree–Fock, MP2 and CCSD(T), 2 runs (1 atoms): 47 to 340 s each on 16 vCPUs (AMD EPYC, Intel Xeon).", "all-electron runs of the pair at each distance in PySCF: a search of its configurations in r²SCAN, and then LDA, PBE0, ωB97M-V, Hartree–Fock, MP2 and CCSD(T) (2 atoms): 5,292 s on 32 vCPUs (AMD EPYC).", "a search of the pair's configurations, in all-electron Hartree–Fock in PySCF (2 atoms): 3,054 s on 32 vCPUs (AMD EPYC).", "all-electron runs of a free atom in PySCF, from each high-spin filling of its s and d orbitals: r²SCAN, LDA, PBE0, ωB97M-V, Hartree–Fock, MP2 and CCSD(T) (1 atoms): 631 s on 16 vCPUs (AMD EPYC).", "all-electron r²SCAN single points without spin in PySCF, of the pair and its atoms (2 atoms): 172 s on 16 vCPUs (AMD EPYC)."]}